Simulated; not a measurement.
{"molecule": "Ru(EtCp)", "what": "The cross section and rate for the ionisation of (ethylcyclopentadienyl)ruthenium by electrons, with its polarisability, in the gas", "formula": "C7H9Ru", "ligands": {"EtCp": "ethylcyclopentadienyl"}, "about": "Each species is calculated as one molecule in vacuum, in its lowest form found. Molecules are chosen to fill series, and some have never been made.", "series": ["The ions of M(EtCp), in the gas", "The ions of RuX, in the gas", "The ions of Ru(EtCp)(CO)ₙ, in the gas"], "method": {"structure": "The lowest form found of the neutral, a doublet, from starts that the learned potential OrbMol-v2 proposed. It was relaxed in ωB97X-D3(BJ), in PySCF.", "cross_section": "The binary-encounter-Bethe (BEB) model of Kim and Rudd (Phys. Rev. A 50, 3954), a formula with no fitted constant, on the binding and kinetic energies of Hartree–Fock orbitals from PySCF 2.15.1. Those are in def2-TZVP. The level with the largest share (89%) of the orbital that ωB97X-D3(BJ)'s ion lacks is moved to ωB97M-V's vertical ionisation energy, as is any that lies above that, and the others keep Hartree–Fock's energies, which are often too deep. The rates depend strongly on those levels, so they're rougher than the peak. It's the total over all the ions that a collision gives, but leaves out excitation followed by autoionisation. Orbitals of like energies are listed together. Atoms beyond Ne have that basis uncontracted, and SBKJC core potentials, after Huo and Kim (Chem. Phys. Lett. 319, 576). Ionisation from those cores is left out.", "on_G₀W₀'s_levels": "The same sum, on ωB97X-D3(BJ)'s orbitals in that basis, with their binding energies from PySCF's G₀W₀ (density-fitted, by analytic continuation), and with no level moved. Each estimates a band of the photoelectron spectrum, without spin–orbit coupling, though beyond about 20 eV a real band often breaks up into satellites. Levels that DFT puts deeper than 40 eV only keep DFT's energies, and are marked so. A level's make-up is Löwdin's, in the free atoms' orbitals. Each spin has levels of its own, which only roughly stand for the ion's multiplets.", "dipole_and_polarisability": "ωB97M-V without its VV10 term, in PySCF, with all electrons in x2c-TZVPPall and diffuse functions. The polarisability is the electronic part alone, from the dipole in small static fields."}, "checks_against_measurements": ["On 1 measured peak cross section of a transition metal's compound, BEB on Hartree–Fock's levels is off by 0.30 Å² (2.0%), but that is too few to judge. BEB on G₀W₀'s levels is off by 9.7%.", "The rates, and the cross sections away from the peak, aren't checked.", "On 23 measured first photoelectron bands of transition metals' compounds (mostly closed shells), G₀W₀ is off by a mean of 0.25 eV (2.6%) and at most 0.7 eV, which passes the limit of 5% that was set beforehand. Their deeper levels aren't checked.", "On 16 measured polarisabilities (of hydrides, halides, three metallocenes and OsO4), ωB97M-V is off by a mean of 0.31 Å³ (3.6%), which passes the limit of 6% that was set beforehand, as do its trends. It had no case like this one, so this counts as unchecked."], "vertical_ionisation_energy_eV": {"ωB97M-V": 5.55, "PBE0-D3(BJ)": 5.57, "r²SCAN-D4": 5.56, "B2GP-PLYP-D3(BJ)": 5.43, "CCSD(T)": 5.48}, "Hartree–Fock_orbitals_[binding_eV,kinetic_eV,electrons]": [[6.4, 42.3, 1, "moved to the ionisation energy"], [8.2, 45.3, 1], [8.2, 53.5, 1], [8.5, 61.5, 1], [8.9, 32.9, 1], [9.2, 62.2, 2], [9.6, 58.6, 1], [9.8, 46.5, 1], [10.1, 58.7, 1], [11.3, 50.8, 1], [12.7, 32.1, 2], [13.0, 36.1, 2], [13.1, 31.0, 2], [14.1, 32.8, 5], [14.4, 32.6, 1], [15.0, 33.1, 1], [15.3, 34.6, 1], [15.6, 29.1, 2], [16.3, 25.6, 2], [18.2, 30.7, 2], [19.4, 32.6, 2], [19.9, 34.6, 2], [22.6, 36.0, 2], [25.3, 39.8, 2], [25.9, 41.3, 2], [28.2, 36.3, 2], [31.3, 39.0, 2], [56.7, 59.4, 2], [58.4, 59.5, 3], [59.9, 59.0, 1], [85.3, 36.9, 2], [305.3, 435.9, 14]], "BEB_cross_section_Å²": {"8 eV": 0.528, "10 eV": 1.48, "12 eV": 2.91, "15 eV": 5.4, "20 eV": 10.1, "30 eV": 16.8, "50 eV": 22.2, "70 eV": 23.3, "100 eV": 22.5, "200 eV": 17.9, "500 eV": 10.5, "1000 eV": 6.37}, "its_peak": {"eV": 72, "Å²": 23.3}, "BEB_rate_coefficient_for_Maxwellian_electrons_m³_per_s": {"kT = 2 eV": {"value": 2e-15, "with_the_methods'_highest_and_lowest_ionisation_energies": [2e-15, 2.1e-15]}, "kT = 3 eV": {"value": 9.5e-15, "with_the_methods'_highest_and_lowest_ionisation_energies": [9.5e-15, 9.8e-15]}, "kT = 5 eV": {"value": 4.3e-14, "with_the_methods'_highest_and_lowest_ionisation_energies": [4.3e-14, 4.4e-14]}, "kT = 10 eV": {"value": 1.8e-13, "with_the_methods'_highest_and_lowest_ionisation_energies": [1.8e-13, 1.8e-13]}}, "on_G₀W₀'s_levels": {"G₀W₀_levels_[binding_eV,kinetic_eV,electrons,make-up]": [[5.5, 48.0, 1, "48% C 2p, 46% Ru 4d"], [6.6, 59.5, 2, "88% Ru 4d"], [7.0, 60.3, 2, "88% Ru 4d"], [7.1, 62.2, 1, "90% Ru 4d"], [7.5, 62.9, 1, "90% Ru 4d"], [9.1, 37.0, 1, "78% C 2p"], [9.2, 41.5, 2, "70% C 2p, 25% Ru 4d"], [9.6, 45.0, 1, "58% C 2p, 37% Ru 4d"], [12.0, 32.4, 3, "68% C 2p, 28% H 1s"], [12.1, 37.0, 2, "73% C 2p, 22% H 1s"], [12.2, 31.4, 1, "83% C 2p"], [13.1, 33.6, 5, "73% C 2p, 22% H 1s"], [13.2, 31.4, 1, "82% C 2p"], [13.8, 34.3, 2, "66% C 2p, 26% H 1s"], [14.5, 29.8, 2, "71% C 2p, 20% H 1s"], [15.2, 26.4, 2, "62% C 2p, 31% H 1s"], [16.5, 31.9, 2, "61% C 2p, 21% H 1s"], [17.3, 32.4, 2, "50% C 2p, 25% H 1s"], [17.8, 35.2, 2, "51% C 2p, 23% C 2s"], [20.1, 36.8, 2, "38% C 2s, 31% C 2p"], [22.1, 41.5, 4, "53% C 2s, 28% C 2p"], [24.4, 37.1, 2, "59% C 2s"], [26.4, 39.7, 2, "64% C 2s, 22% C 2p"], [50.7, 60.0, 3, "99% Ru 4p", "DFT's"], [51.6, 59.6, 3, "98% Ru 4p", "DFT's"], [74.6, 37.2, 2, "96% Ru 4s", "DFT's"], [279.5, 435.5, 14, "99% C 1s", "DFT's"]], "BEB_cross_section_Å²": {"8 eV": 1.13, "10 eV": 2.85, "12 eV": 4.7, "15 eV": 8.15, "20 eV": 13.8, "30 eV": 21.4, "50 eV": 27.0, "70 eV": 27.9, "100 eV": 26.7, "200 eV": 20.9, "500 eV": 12.1, "1000 eV": 7.33}, "its_peak": {"eV": 68, "Å²": 27.9}, "BEB_rate_coefficient_for_Maxwellian_electrons_m³_per_s": {"kT = 2 eV": 3.3e-15, "kT = 3 eV": 1.5e-14, "kT = 5 eV": 6.2e-14, "kT = 10 eV": 2.4e-13}, "agreement": "Its first level, at 5.46 eV, is 1% below ωB97M-V's vertical ionisation energy without its spin–orbit shift. Its peak is 20% above that on Hartree–Fock's levels, and its rate at kT = 3 eV is 58% above theirs."}, "in_ωB97M-V": {"dipole_moment_D": 1.53, "mean_polarisability_Å³": 17.5}, "atoms_in_ωB97X-D3(BJ)_Å": "Ru 0.000 0.000 0.000; C -1.253 1.603 0.748; C -1.114 1.622 -0.694; C -2.252 1.576 -1.677; C -2.836 2.965 -1.953; C 0.270 1.890 -1.028; C 1.001 1.864 0.194; C 0.060 1.688 1.291; H -2.189 1.522 1.301; H -1.895 1.125 -2.619; H -3.038 0.910 -1.286; H -2.067 3.639 -2.365; H -3.215 3.422 -1.025; H -3.668 2.915 -2.674; H 0.667 2.060 -2.028; H 2.077 2.007 0.304; H 0.322 1.679 2.349", "run_times": ["ωB97X-D3(BJ) relaxations of a neutral species, with its vibrations, and its single points in four functionals and with spin–orbit coupling, and its ions at that structure, its Hartree–Fock orbitals and its dipole in small fields, in PySCF (17 atoms): 1,880 s on 8 vCPUs (AMD EPYC).", "ωB97X-D3(BJ) single points of a neutral and its cation, with the neutral's Hartree–Fock orbitals and G0W0 levels, in PySCF (17 atoms): 176 s on 8 vCPUs (Intel Xeon)."]}